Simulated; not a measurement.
{"formula": "Sc3VRu4", "space_group": "P4/mmm", "property": "magnetic ground state among collinear orders", "method": {"name": "r²SCAN", "program": "dft", "known_error": "On metals of V to Ni other than oxides and halides in our tests, it told rightly whether a magnet has a net moment or is an antiferromagnet in 82 of 96, made strong magnets' net moments 14% too large on average, and gave moments to 13 of 22 that have no magnetic order. Its competing phases and elements may have used one too. Put on one zero, their energies agreed within 0.13 meV per atom in nine of ten, but about one magnetic run in fifty ended in another state."}, "values": {"magnetic_order": "none", "kind_of_order_is_decided_in_this_method": true, "net_moment_μB_per_formula_unit": 0.0}, "structure": {"cell": {"a": 3.121, "c": 12.727}, "sites": [["Sc", "1a", 0, 0, 0], ["Sc", "2g", 0, 0, 0.2515], ["V", "1b", 0, 0, 0.5], ["Ru", "2h", 0.5, 0.5, 0.1285], ["Ru", "2h", 0.5, 0.5, 0.3894]], "relaxed_in": "r²SCAN", "starting_structure": "a calculated one from the Alexandria database"}, "ground_state": {"method": "r²SCAN", "program": "dft", "energy_above_hull_meV_per_atom": 9}, "notes_on_the_results": {"notes": ["No lower state came from starting with parallel or opposed spins."]}}